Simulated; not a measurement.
{"fragment": "CH3CH", "formula": "C2H4", "face": "W(110)", "about": "Part of a network of reactions for the thermal atomic layer deposition of W on itself. The slab was cut from the crystal at rev-vdW-DF2's lattice (a = 3.172 Å), and is 6.7 Å thick, with its lowest 50% of atoms held. In rev-vdW-DF2's tests of this slab with Cl, CO and an adatom, a finer k-mesh than the energies' moved an energy of adsorption by up to 0.04 eV (2.1%), a wider cell (where the site was the same) by 0.010 eV (0.5%), and more held layers by 0.02 eV (0.8%), where the percentages are of those energies' mean size.", "method": "Plane-wave PAW DFT. rev-vdW-DF2 made the structures and vibrations, from starts that learned potentials proposed, and r²SCAN+rVV10, optB88-vdW and RPBE are single points on those structures. optB88-vdW is close kin to rev-vdW-DF2, so their agreement shows little, and RPBE has no dispersion, so it binds large fragments too weakly. A star marks what is adsorbed. Each fragment is alone in its cell on a clean face, where a film that grows is crowded and rough. Energies are electronic, with no zero-point energy unless they say so. The slab is W64, with its lowest 32 atoms held, in a cell of 1.14 nm² by 22.5 Å, with a dipole correction. Its k-mesh is 3×3 for structures and 3×3 for energies, which are extrapolated from a Gaussian smearing of 0.2 eV. Each energy had a search for lower electronic states. rev-vdW-DF2's also tested for a magnet, and the other methods have spin only where it found one. Free molecules and solids were relaxed in rev-vdW-DF2 too, in cells and meshes of their own, and each method has one cutoff for them and the slab. Atoms count as bonded within 1.22 times the sum of their covalent radii plus 0.1 Å, and hollows of different stacking aren't told apart. Wavenumbers are with the slab held still, so by the reduced mass the stretch of a bond to one of its atoms is too low, by up to about half where that atom is much the lighter.", "search": "The learned potential PET-MAD relaxed 40 starts, which were made by docking it at random sites. It then tried 16 changes to the lowest. Another learned potential relaxed 96 more starts. DFT relaxed 5 of the proposed structures.", "known_errors": ["Against 9 binding energies of H, O and small molecules on Ru, Rh and Ir, derived from measurements, the mean absolute error was 0.33 eV (29% of the mean size) in rev-vdW-DF2, 0.49 (43%) in r²SCAN+rVV10, 0.33 (29%) in optB88-vdW and 0.29 (25%) in RPBE. In rev-vdW-DF2, all of them were too strong. RPBE's error is mostly that of NH₃ and two alkanes, which it binds too weakly or not at all. In rev-vdW-DF2, 7 differences between them of over 0.2 eV (0.61 on average) were 25% off, and 100% had the right sign. So rev-vdW-DF2 missed our pass mark (0.2 eV and 25%, with differences under 50% off and 85% right in sign). Trends between faces are barely tested. No measured case had a halogen, a precursor or a large ligand, or was on Mo or a compound.", "A random 75 early fragments were searched again, about three times as hard and from another seed. In rev-vdW-DF2 that found a state over 0.1 eV lower (3% of a mean formation energy) in 6 of them, by at most 0.8 eV. The larger ones among them had had about 50 to 65 starts on PET-MAD, where later ones have 112."], "first_starts_that_became_something_else_on_PET-MAD": {"CHC* + 3 H*": 1}, "formation_energy_eV": {"reaction": "2 CH4(g) → CH3CH* + 2 H2(g)", "rev-vdW-DF2": 0.64, "r²SCAN+rVV10": 0.59, "optB88-vdW": 0.75, "RPBE": 1.48, "range": "0.89 eV, 103% of their mean size (0.16 eV without RPBE)", "signs": "agree"}, "in_rev-vdW-DF2": {"bonded": "C to 3 W; H to 1 W (×2); C to 1 W", "bonds_to_the_slab_Å": {"C1–W(s)": [2.16, 2.23, 2.27], "H2–W(s)": [2.0], "C3–W(s)": [2.52], "H5–W(s)": [2.02]}, "own_bonds_Å": {"C1–H2": 1.17, "C1–C3": 1.51, "C3–H4": 1.1, "C3–H5": 1.18, "C3–H6": 1.1}, "bader_charge_e": -0.8, "bader_charges_e": {"C1": -0.76, "H2": -0.03, "C3": -0.04, "H4": 0.05, "H5": -0.06, "H6": 0.05}, "work_function_eV": {"clean": 5.02, "with_it": 4.58}, "d_band_centre_of_the_bonded_atoms_when_clean_eV": 0.0, "largest_move_of_a_slab_atom_Å": 0.09, "wavenumbers_cm-1": "162 203 277 344 380 434 655 967 979 1067 1248 1304 1395 1545 2123 2241 2946 3009", "poses_and_their_eV_above_it_on_the_structures_mesh": [["C to 3 W; H to 1 W (×2); C to 1 W", 0.0], ["C to 3 W; H to 1 W (×2); C to 1 W", 0.05], ["C to 3 W; H to 1 W", 0.05], ["C to 3 W; H to 1 W", 0.08]], "structure_Å": "C1 0.00 0.00 1.49; H2 -0.97 0.51 1.91; C3 1.09 0.32 2.48; H4 0.78 1.05 3.25; H5 2.05 0.83 2.02; H6 1.53 -0.58 2.95; W(s) 1.49 0.99 0.09; W(s) -0.30 -1.60 0.07; W(s) -1.30 1.05 0.02"}, "run_times": ["a search for a fragment's poses with the learned potential PET-MAD (70 atoms): 210 s on 16 vCPUs (Intel Xeon).", "relaxations with a learned potential, and not DFT (70 atoms): 4 s on one shared H100.", "rev-vdW-DF2 relaxation of a slab, 6 runs (64 to 70 atoms): 78 to 496 s each on 16 vCPUs (AMD EPYC, Intel Xeon).", "rev-vdW-DF2 single point on a slab, with a search for lower electronic states, 3 runs (64 to 70 atoms): 35 to 363 s each on 16 vCPUs (AMD EPYC, Intel Xeon).", "r²SCAN+rVV10 single point on a slab, with a search for lower electronic states, 2 runs (64 to 70 atoms): 196 to 279 s each on 16 vCPUs (Intel Xeon).", "optB88-vdW single point on a slab, with a search for lower electronic states, 2 runs (64 to 70 atoms): 75 to 96 s each on 16 vCPUs (AMD EPYC, Intel Xeon).", "RPBE single point on a slab, with a search for lower electronic states, 2 runs (64 to 70 atoms): 36 to 62 s each on 16 vCPUs (AMD EPYC, Intel Xeon).", "rev-vdW-DF2 force constants of an adsorbate by finite differences in the DFT code (70 atoms): 996 s on 16 vCPUs (AMD EPYC)."]}